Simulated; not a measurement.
{"formula": "Mg2Al2Te2S3", "space_group": "P-3m1", "property": "electronic permittivity and Born charges", "method": {"name": "HSE06 perturbation theory, with the ions held, on the structure from r²SCAN+rVV10", "program": "dft", "known_error": "In our tests of HSE06 on 19 crystals without moments, the electronic permittivity was typically 2% from the measured one, and at worst 35% too low."}, "notes": ["The indices and the reflectance, at normal incidence, hold well below the gap and above the vibrations, and the polarisability is by Clausius and Mossotti's relation. A single permittivity is a mean over directions, and the single index and the reflectance follow from the mean electronic permittivity. The principal indices are listed lowest first, and the birefringence is their spread.", "Tensors have x along a and y in the plane of a and b, and a Born tensor is that of the atom at its site's listed position, with a row for each direction of the field. An element's sites are numbered in the structure's order.", "The structure's stability wasn't tested in HSE06.", "The values leave out spin–orbit coupling.", "The remaining notes are on the crystal's structure and ground state.", "The gap in r²SCAN+rVV10 is typically 20 to 30% too narrow, by our tests.", "With spin–orbit coupling a gap in r²SCAN+rVV10 is usually too narrow, so it needn't be nearer the real one than the gap without."], "values": {"electronic_permittivity": 5.59, "refractive_index": 2.36, "principal_refractive_indices": [2.263, 2.413, 2.413], "birefringence": 0.15, "reflectance_below_the_gap": 0.164, "electronic_polarisability_Å3_per_formula_unit": 31.2, "electronic_permittivity_tensor": [[5.82, 0, 0], [0, 5.82, 0], [0, 0, 5.12]], "born_charges_e": [{"site": "Mg", "mean": 2.35, "tensor": [[2.41, 0, 0], [0, 2.41, 0], [0, 0, 2.23]]}, {"site": "Al", "mean": 2.32, "tensor": [[2.46, 0, 0], [0, 2.46, 0], [0, 0, 2.03]]}, {"site": "Te", "mean": -1.48, "tensor": [[-1.92, 0, 0], [0, -1.92, 0], [0, 0, -0.59]]}, {"site": "S1", "mean": -2.49, "tensor": [[-2.59, 0, 0], [0, -2.59, 0], [0, 0, -2.3]]}, {"site": "S2", "mean": -1.94, "tensor": [[-1.66, 0, 0], [0, -1.66, 0], [0, 0, -2.51]]}]}, "structure": {"cell": {"a": 3.939, "c": 16.065}, "sites": [["Mg", "2d", "1/3", "2/3", 0.0915], ["Al", "2d", "1/3", "2/3", 0.6945], ["Te", "2d", "1/3", "2/3", 0.3868], ["S", "1a", 0, 0, 0], ["S", "2d", "1/3", "2/3", 0.8296]], "relaxed_in": "r²SCAN+rVV10", "starting_structure": "a calculated one, made by putting other elements into a structure from the Materials Project or the Crystallography Open Database and relaxing it with the learned potential PET-OMat"}, "ground_state": {"method": "r²SCAN+rVV10", "program": "dft", "energy_above_hull_meV_per_atom": 34, "magnetic_order": "none"}, "run_times": {"this_property": ["HSE06 single point (9 atoms, 16 k-points): 5 s on 16 vCPUs (Intel Xeon).", "HSE06 DFPT permittivity and Born charges with their ground state (9 atoms, 16 k-points, 784-point k-mesh for the field's response in a reduced basis, 9-point k-mesh for the exact exchange in that response): 9.8 min on 32 vCPUs (Intel Xeon).", "Together these used 5.2 vCPU-hours."]}}